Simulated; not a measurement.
{"material": "amorphous SiO₂/largely crystalline HfO₂ with an oxide layer of 75% Li and 25% Ba", "family": "dipole layers between amorphous silica and largely crystalline hafnia", "design": {"dopant": "Li", "codopant": "Ba", "share": 25}, "added_cations_1e14_per_cm2": {"Ba": 1.81, "Li": 5.44}, "method": "Learned potentials made this structure. NEP89 quenched the two films, and PET-MAD relaxed them, and then, with every mass set to 25 u, melted the middle of the stack at 5000 K, held it at 3200 K for 4.5 ps, cooled it to 1400 K in 9 ps and then to 100 K, and relaxed it. r²SCAN at 500 eV (PAW, Γ point, dipole correction) then relaxed it for up to 12 steps, towards 0.12 eV/Å. Atoms tagged 0 stayed where the potentials put them, and those tagged 2 moved as one body. The undoped stacks' and crystalline oxides' values were calculated beforehand in the DFT code, with the same PAW files. A threshold shift is the vacuum step of a blank, which is the same stack with a layer of HfO₂, less this stack's.", "check_against_measurements": "This method missed its check: for six elements, differences between mean shifts were 0.32 V off, where 0.25 was allowed and predicting no change gives 0.44. That supports a large change's direction, and not its size. The other quantities are unchecked. No measured shift was compared for Ba. No measured shift was compared for Li.", "limits": "There is no silicon channel, gate metal or fixed charge, and the layer was put at the interface by hand. The potentials have no explicit long-range electrostatics. PET-MAD's energies favour large dipoles more than r²SCAN's do, so it probably exaggerates differences between layers. The slab's free faces can set its gap. The melt's height is fixed by an assumed volume for each oxide, which the added thickness mostly repeats.", "note": "This is one small glass. Its step scatters from glass to glass by 0.6 to 1.2 V, depending on the layer, so only the mean of many is a prediction. A state's shares are as the DFT code divides it among the atoms, and another division would give other shares.", "zero_of_the_shifts": "The blank only adds HfO₂ to HfO₂, which should shift nothing, yet its vacuum step lies 0.26 ± 0.05 V from that of the stack with no layer, for an unknown cause. So the zero of these shifts is unsure by about that much, and those from the blank were mostly more negative than the measured ones.", "threshold_shift_of_all_cells_V": {"mean": -1.077, "standard_error": 0.077, "cells": 126, "mean_from_the_stack_with_no_layer": -0.805}, "r2SCAN": {"vacuum_step_hafnia_less_silica_eV": -0.97, "slab_gap_eV": 3.88, "highest_filled_state_shares": {"Si": 0.02, "O": 0.94, "Hf": 0.01, "Ba": 0.0, "Li": 0.03}, "lowest_empty_state_shares": {"Si": 0.0, "O": 0.4, "Hf": 0.6, "Ba": 0.0, "Li": 0.0}, "threshold_shift_V": -0.942, "largest_force_left_eV_per_angstrom": 0.629, "dopants": {"Ba": {"effective_coordination_number": 5.12, "oxygen_bond_angstrom": 2.736, "share_of_its_oxygens_on_Si": 0.92, "share_of_its_oxygens_on_Hf": 0.5}, "Li": {"effective_coordination_number": 3.42, "oxygen_bond_angstrom": 1.922, "share_of_its_oxygens_on_Si": 0.83, "share_of_its_oxygens_on_Hf": 0.67}}, "Si_O_Si_bridges": 38, "oxygens_on_one_Si": 21, "O_O_bonds": 0}, "structure_from_the_learned_potentials": {"cell_angstrom": [10.5, 10.5, 28.0], "elements": "Si Si O O O O Si Si O Si Si Si O O Si O O O O O Si Si Si O Si Si O O Si Si O Si O O O O O Si Si O O O O O O O O O O O Si O Si O O O Si O O O Si O O O O O O O O Si Si O O O O O O O O Hf Hf O Hf Hf O O Hf O O Hf Hf O O O Hf O O O O O O O Hf O O Hf Hf Hf Hf O O Hf Hf O O O Hf Hf O O O O O O Hf O O Hf Hf O O O O Hf O O Hf O O O Hf O Hf O Ba Li Li O Li Ba O O Li O Li O Li", "tags": "0101000101110111110101010110000011101111000110111011010110100001100110101222221122222221122112121212111111122221122122211121221212122111112211111111111111111", "positions_angstrom": [[0.085, 1.847, 6.303], [0.995, 8.073, 9.328], [5.733, 1.923, 8.965], [3.509, 0.643, 13.552], [9.48, 2.924, 5.671], [9.494, 8.159, 6.243], [8.336, 3.964, 6.298], [1.92, 3.174, 14.063], [6.788, 7.422, 6.013], [2.813, 10.466, 12.225], [6.983, 1.809, 10.029], [5.592, 0.061, 15.945], [6.843, 3.628, 5.724], [4.764, 8.026, 9.704], [4.836, 8.077, 11.346], [1.093, 1.891, 14.728], [2.29, 3.212, 12.438], [2.844, 6.186, 15.47], [8.656, 5.58, 6.194], [6.882, 0.457, 10.922], [0.212, 9.227, 6.594], [8.573, 4.28, 11.025], [4.4, 2.756, 8.57], [9.07, 4.411, 12.561], [8.275, 7.118, 6.674], [8.76, 7.126, 9.732], [1.17, 8.583, 10.808], [4.267, 8.167, 5.231], [3.259, 9.254, 5.982], [3.869, 7.798, 8.35], [1.657, 8.867, 5.87], [5.261, 3.991, 5.985], [6.492, 4.281, 14.318], [8.206, 5.812, 10.553], [1.322, 10.292, 12.874], [4.216, 2.88, 5.36], [4.62, 6.656, 12.048], [7.611, 9.587, 11.453], [6.354, 4.926, 15.746], [3.609, 3.278, 9.903], [1.594, 2.156, 5.754], [10.28, 0.24, 6.107], [2.362, 7.375, 8.778], [6.289, 8.682, 11.869], [1.8, 8.519, 14.691], [8.092, 7.309, 8.295], [8.385, 1.51, 9.251], [6.959, 9.923, 15.402], [7.301, 3.238, 10.852], [3.715, 9.208, 7.552], [9.599, 4.378, 14.123], [8.433, 8.55, 10.456], [5.203, 6.975, 5.91], [4.843, 2.829, 12.212], [8.313, 3.641, 7.879], [8.686, 9.847, 12.615], [1.918, 7.419, 15.849], [0.012, 2.103, 7.904], [10.34, 6.892, 9.457], [4.516, 6.73, 7.35], [3.172, 1.799, 6.031], [5.078, 5.465, 5.285], [3.427, 1.845, 7.642], [2.813, 4.29, 17.431], [9.743, 3.646, 10.063], [3.462, 0.288, 5.474], [4.916, 3.97, 7.597], [8.525, 0.967, 17.187], [5.215, 4.315, 16.779], [9.313, 2.744, 8.772], [3.493, 2.607, 11.422], [0.502, 9.185, 8.212], [7.972, 9.518, 18.985], [4.284, 4.264, 20.956], [1.808, 2.508, 22.714], [4.617, 6.014, 22.768], [9.867, 2.506, 22.768], [1.808, 6.011, 22.714], [0.761, 4.365, 14.066], [9.456, 5.847, 17.121], [3.174, 9.51, 21.241], [7.057, 9.512, 22.712], [5.762, 7.76, 22.342], [0.51, 4.256, 22.343], [4.284, 0.762, 20.957], [1.757, 7.761, 20.755], [0.509, 7.757, 22.342], [3.64, 9.081, 11.896], [8.12, 2.656, 19.17], [0.513, 0.757, 22.343], [8.425, 9.509, 21.24], [9.055, 2.97, 14.805], [4.198, 9.78, 15.611], [9.537, 0.758, 20.956], [3.98, 2.661, 17.006], [7.007, 7.757, 20.755], [0.444, 7.299, 16.604], [1.808, 9.509, 22.714], [5.622, 0.084, 17.603], [7.058, 6.012, 22.715], [7.646, 4.666, 16.804], [2.87, 9.483, 19.18], [6.757, 4.182, 18.64], [5.676, 5.834, 18.831], [2.659, 0.962, 16.858], [1.511, 7.656, 18.722], [1.304, 4.005, 18.59], [3.173, 6.013, 21.241], [5.76, 0.76, 22.343], [4.616, 9.51, 22.767], [7.055, 2.509, 22.712], [2.318, 10.48, 15.004], [9.278, 9.548, 17.198], [9.868, 6.007, 22.765], [1.757, 4.26, 20.758], [5.848, 6.453, 15.841], [8.424, 2.507, 21.242], [8.424, 6.008, 21.24], [4.614, 2.513, 22.769], [8.248, 5.913, 19.003], [0.417, 2.072, 18.229], [0.332, 9.485, 18.451], [9.534, 4.256, 20.957], [5.608, 2.51, 18.472], [3.174, 2.512, 21.24], [7.007, 0.759, 20.756], [10.481, 10.485, 15.829], [5.759, 4.261, 22.344], [10.104, 2.057, 16.304], [7.004, 4.261, 20.758], [0.398, 5.898, 18.714], [1.757, 0.762, 20.756], [9.535, 7.759, 20.953], [6.919, 7.563, 18.633], [8.341, 7.726, 17.054], [3.002, 6.283, 19.096], [7.037, 0.981, 18.66], [2.878, 2.379, 19.078], [4.286, 7.762, 20.954], [9.867, 9.507, 22.767], [1.794, 0.634, 18.678], [10.436, 4.068, 16.951], [4.212, 6.267, 17.331], [5.233, 7.977, 17.837], [7.288, 7.773, 14.223], [7.104, 2.508, 14.649], [5.507, 4.505, 12.665], [2.758, 7.976, 17.15], [10.46, 9.578, 11.671], [2.155, 6.694, 12.58], [5.426, 1.687, 15.619], [3.24, 3.195, 14.989], [4.559, 2.192, 13.959], [3.015, 1.066, 11.054], [10.073, 0.161, 13.736], [9.206, 5.716, 14.952], [4.09, 9.35, 17.632]]}, "structure_after_r2SCAN": {"cell_angstrom": [10.5, 10.5, 28.0], "elements": "Si Si O O O O Si Si O Si Si Si O O Si O O O O O Si Si Si O Si Si O O Si Si O Si O O O O O Si Si O O O O O O O O O O O Si O Si O O O Si O O O Si O O O O O O O O Si Si O O O O O O O O Hf Hf O Hf Hf O O Hf O O Hf Hf O O O Hf O O O O O O O Hf O O Hf Hf Hf Hf O O Hf Hf O O O Hf Hf O O O O O O Hf O O Hf Hf O O O O Hf O O Hf O O O Hf O Hf O Ba Li Li O Li Ba O O Li O Li O Li", "tags": "0101000101110111110101010110000011101111000110111011010110100001100110101222221122222221122112121212111111122221122122211121221212122111112211111111111111111", "positions_angstrom": [[0.085, 1.847, 6.303], [1.066, 8.187, 9.339], [5.733, 1.923, 8.965], [3.188, 0.254, 13.16], [9.48, 2.924, 5.671], [9.494, 8.159, 6.243], [8.336, 3.964, 6.298], [1.768, 2.747, 13.907], [6.788, 7.422, 6.013], [2.36, 10.013, 11.817], [6.952, 1.806, 10.03], [5.418, -0.406, 15.723], [6.843, 3.628, 5.724], [4.806, 7.959, 9.656], [4.791, 7.952, 11.296], [0.878, 1.508, 14.537], [2.23, 2.89, 12.308], [2.659, 5.784, 15.151], [8.656, 5.58, 6.194], [6.879, 0.481, 10.938], [0.212, 9.227, 6.594], [8.534, 4.302, 10.944], [4.4, 2.756, 8.57], [9.004, 4.328, 12.458], [8.275, 7.118, 6.674], [8.746, 7.194, 9.749], [1.328, 8.994, 10.686], [4.267, 8.167, 5.231], [3.259, 9.254, 5.982], [3.869, 7.798, 8.35], [1.657, 8.867, 5.87], [5.261, 3.991, 5.985], [6.343, 3.793, 14.066], [8.208, 5.854, 10.528], [0.997, 9.999, 12.789], [4.216, 2.88, 5.36], [4.808, 6.509, 11.985], [7.488, 9.586, 11.496], [6.111, 4.447, 15.478], [3.523, 3.136, 9.884], [1.594, 2.156, 5.754], [10.28, 0.24, 6.107], [2.362, 7.375, 8.778], [6.152, 8.714, 11.836], [1.588, 8.082, 14.39], [8.092, 7.309, 8.295], [8.379, 1.532, 9.282], [6.85, 9.319, 15.495], [7.225, 3.285, 10.809], [3.715, 9.208, 7.552], [9.502, 4.065, 13.992], [8.366, 8.594, 10.476], [5.203, 6.975, 5.91], [4.775, 2.22, 11.94], [8.313, 3.641, 7.879], [8.506, 9.738, 12.701], [1.693, 6.995, 15.555], [0.012, 2.103, 7.904], [10.378, 7.084, 9.684], [4.516, 6.73, 7.35], [3.172, 1.799, 6.031], [5.078, 5.465, 5.285], [3.427, 1.845, 7.642], [2.579, 3.853, 17.136], [9.734, 3.69, 10.021], [3.462, 0.288, 5.474], [4.916, 3.97, 7.597], [8.168, 0.694, 16.902], [4.981, 3.836, 16.504], [9.313, 2.744, 8.772], [3.343, 2.19, 11.263], [0.502, 9.185, 8.212], [7.599, 9.136, 18.652], [3.94, 3.854, 20.657], [1.463, 2.099, 22.415], [4.272, 5.604, 22.469], [9.522, 2.097, 22.47], [1.463, 5.602, 22.416], [0.658, 3.994, 13.919], [9.199, 5.454, 16.913], [2.829, 9.101, 20.942], [6.712, 9.103, 22.414], [5.417, 7.35, 22.044], [0.166, 3.846, 22.045], [3.94, 0.352, 20.658], [1.412, 7.352, 20.456], [0.165, 7.348, 22.043], [3.439, 8.714, 11.776], [7.802, 2.263, 18.893], [0.168, 0.347, 22.045], [8.08, 9.1, 20.942], [8.901, 2.631, 14.53], [4.072, 9.35, 15.207], [9.192, 0.349, 20.657], [3.714, 2.185, 16.818], [6.662, 7.348, 20.456], [0.273, 6.772, 16.337], [1.463, 9.099, 22.415], [5.208, -0.252, 17.363], [6.714, 5.603, 22.416], [7.402, 4.232, 16.539], [2.544, 9.049, 18.889], [6.462, 3.794, 18.355], [5.363, 5.436, 18.535], [2.402, 0.465, 16.588], [1.191, 7.282, 18.394], [1.059, 3.634, 18.303], [2.828, 5.604, 20.942], [5.415, 0.35, 22.044], [4.271, 9.1, 22.469], [6.71, 2.099, 22.414], [2.15, 10.062, 14.658], [8.752, 9.228, 16.757], [9.523, 5.598, 22.467], [1.412, 3.851, 20.459], [5.6, 5.973, 15.52], [8.079, 2.097, 20.943], [8.079, 5.598, 20.942], [4.269, 2.104, 22.47], [7.917, 5.497, 18.747], [0.138, 1.694, 17.978], [0.007, 9.08, 18.069], [9.19, 3.846, 20.658], [5.295, 2.126, 18.271], [2.829, 2.103, 20.942], [6.662, 0.35, 20.458], [10.081, 10.14, 15.558], [5.414, 3.852, 22.046], [9.831, 1.678, 16.089], [6.66, 3.852, 20.459], [0.08, 5.507, 18.5], [1.412, 0.353, 20.457], [9.19, 7.349, 20.655], [6.632, 7.161, 18.333], [8.097, 7.271, 16.802], [2.671, 5.851, 18.78], [6.699, 0.61, 18.386], [2.576, 1.952, 18.778], [3.941, 7.352, 20.655], [9.522, 9.098, 22.469], [1.425, 0.157, 18.361], [10.201, 3.688, 16.695], [3.944, 5.846, 17.045], [4.979, 7.575, 17.479], [7.056, 7.19, 13.895], [6.976, 2.062, 14.542], [5.803, 3.623, 12.334], [2.52, 7.56, 16.851], [10.188, 9.267, 11.695], [2.402, 6.082, 12.52], [5.397, 1.183, 15.303], [3.106, 2.674, 14.8], [4.422, 1.634, 13.699], [2.688, 0.76, 10.768], [9.912, 0.069, 13.636], [9.036, 5.379, 14.792], [3.783, 8.946, 17.348]]}, "run_times": ["melt and quench of 2 cells with the learned potential PET-MAD, 64 runs (157 atoms): 1,957 to 4,808 s each on 4 vCPUs (AMD EPYC, Intel Xeon).", "r²SCAN relaxation, 126 runs (157 atoms): 85 to 944 s each on 16 vCPUs (AMD EPYC, Intel Xeon).", "HSE06 single point, 4 runs (157 atoms): 383 to 562 s each on 16 vCPUs (AMD EPYC)."]}